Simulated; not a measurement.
{"material": "amorphous Sc₀.₉Ca₀.₁O₁.₄₅ on 4H-SiC", "family": "amorphous insulators on GaN and silicon carbide", "design": {"channel": "4H-SiC", "host": "Sc", "guest": "Ca", "share": 0.1, "nitrogen": 0}, "what": "one cell of amorphous Sc₀.₉Ca₀.₁O₁.₄₅", "formula": "Ca4Sc40O64", "method": "Quenched from the melt with the learned potential PET-MAD, which also gave the vibrations, and relaxed with its cell in r²SCAN (our DFT code). The gap with vibrations is from one snapshot, so its difference from the gap at rest is noisy. A gap is at Γ. It passes over one filled level for every 20 anions, and up to as many empty ones that are spread over fewer than ten atoms. Our DFT code is version 0.2.0, and VASP is version 6.6.1, in our patched build r10. PET-MAD gives forces in two ways, as the gradient of its energy and by a quicker direct prediction, which needn't agree with it. This cell was quenched with the gradient, and the glasses in the method's own check against measurements with the direct forces. The optical permittivity is from r²SCAN in VASP.", "check_against_measurements": {"summary": "Barriers for holes were compared with 18 photoemission values from three groups, mostly of simple oxides on GaN. A change of insulator within one group's values was 0.63 eV off, against 1.03 eV for predicting no change, but among the metal oxides alone it was hardly better than predicting no change. Barriers for electrons failed the same check (1.6 eV off, no better than no change), and oxynitrides, the interface's own dipole and the other properties are unchecked.", "properties": {"barrier for holes": {"bar": "missed, with an error in a change of 0.63 eV, where 0.5 was allowed and predicting no change gives 1.03", "least_change_taken_as_resolved": "0.65 eV"}}, "failed": {"barrier for electrons": "an error in a change of 1.63 eV, against a bar of 0.50 and 1.60 for predicting no change"}}, "known_limit": "Against 12 measured cases on GaN and SiC, ten of this method's conduction edges were within about 0.8 eV, as often high as low. MgO's was about 3 eV too low, and that of an oxide of Al and Ti 1.5 eV too high. So a change in the barrier for electrons between insulators was no better than predicting none.", "caveats": ["By our own rule, a cell is partly crystallised if its cations' strongest Bragg peak is over half a perfect crystal's. Glassy ones have 0.15 to 0.4 of it, and some lie between.", "The hybrid's gaps of these glasses can miss those of real films by about 2 eV either way. Silica's is 9.9 eV against a measured 8.9 (Afanas'ev and Stesmans, 2000), and MgO's barriers on GaN are 2.3 eV for holes and 0.1 for electrons, against a measured 1.2 and 2.8 (Supardan and colleagues, 2019)."], "quench_ps": 14.1, "partly_crystallised": false, "density_g_cm3": 3.587, "optical_permittivity_zz": 4.025, "gap_ev": {"r2scan": 4.213, "hse06": 5.375, "dielectric_dependent_pbe0": 6.115, "dielectric_dependent_pbe0_with_vibrations": 5.956}, "cations": {"Ca": {"anions_around": 5.5, "median_bond_angstrom": 2.353}, "Sc": {"anions_around": 5.8, "median_bond_angstrom": 2.105}}, "largest_force_left_ev_angstrom": 0.029, "structure_from_learned_potential": {"lattice_angstrom": [[11.173, 0.0, 0.0], [0.0, 11.173, 0.0], [0.0, 0.0, 11.173]], "sites_fractional": [["Sc", 0.781, 0.9615, 0.4696], ["O", 0.4138, 0.5131, 0.6972], ["O", 0.9345, 0.2321, 0.1574], ["Sc", 0.1999, 0.4109, 0.3111], ["Sc", 0.3198, 0.6857, 0.7311], ["Sc", 0.1254, 0.421, 0.7289], ["O", 0.1794, 0.4546, 0.5592], ["Sc", 0.4606, 0.5578, 0.2048], ["Sc", 0.8612, 0.9098, 0.1961], ["O", 0.8244, 0.252, 0.9073], ["Sc", 0.7907, 0.3744, 0.2353], ["O", 0.9414, 0.5916, 0.5624], ["Sc", 0.8754, 0.6372, 0.142], ["Sc", 0.5856, 0.8132, 0.2283], ["Sc", 0.8413, 0.3865, 0.7865], ["Sc", 0.5116, 0.0392, 0.4529], ["Sc", 0.0727, 0.7254, 0.6381], ["Sc", 0.1257, 0.7879, 0.1269], ["Sc", 0.4142, 0.4537, 0.8813], ["O", 0.1011, 0.7671, 0.4637], ["O", 0.6245, 0.1818, 0.4728], ["O", 0.155, 0.3961, 0.1381], ["O", 0.3357, 0.6667, 0.5203], ["Sc", 0.2852, 0.9695, 0.6719], ["O", 0.4233, 0.8314, 0.6623], ["O", 0.7507, 0.7658, 0.1781], ["Ca", 0.4061, 0.2549, 0.1026], ["O", 0.8203, 0.5596, 0.3228], ["O", 0.7786, 0.0083, 0.0656], ["O", 0.0679, 0.6327, 0.0341], ["O", 0.0977, 0.2936, 0.4056], ["O", 0.7195, 0.8136, 0.7827], ["O", 0.466, 0.1285, 0.2852], ["O", 0.1888, 0.2436, 0.6884], ["Sc", 0.5362, 0.2953, 0.3668], ["O", 0.4416, 0.8903, 0.3733], ["O", 0.4912, 0.8444, 0.8964], ["O", 0.5448, 0.6787, 0.3451], ["O", 0.8488, 0.8012, 0.4987], ["Sc", 0.3363, 0.9963, 0.2365], ["O", 0.7881, 0.5604, 0.7666], ["Sc", 0.7984, 0.7006, 0.6511], ["O", 0.9925, 0.4414, 0.8704], ["Sc", 0.2264, 0.535, 0.0355], ["Sc", 0.155, 0.0163, 0.9835], ["O", 0.9516, 0.338, 0.6463], ["O", 0.2117, 0.8573, 0.2786], ["Sc", 0.3596, 0.4775, 0.5212], ["O", 0.3712, 0.0793, 0.5505], ["Ca", 0.615, 0.2303, 0.8602], ["O", 0.4153, 0.2726, 0.891], ["O", 0.6169, 0.919, 0.5488], ["Ca", 0.0076, 0.1239, 0.694], ["O", 0.8523, 0.7098, 0.9733], ["O", 0.553, 0.4336, 0.5013], ["Sc", 0.8585, 0.8666, 0.8804], ["O", 0.088, 0.5493, 0.3527], ["O", 0.8462, 0.0912, 0.5751], ["O", 0.342, 0.6306, 0.9065], ["O", 0.9462, 0.7639, 0.7578], ["O", 0.6928, 0.9601, 0.3028], ["O", 0.018, 0.9462, 0.0865], ["Sc", 0.2349, 0.683, 0.3618], ["O", 0.2011, 0.8191, 0.7104], ["O", 0.1333, 0.6034, 0.7544], ["O", 0.5354, 0.6805, 0.0994], ["O", 0.5373, 0.0585, 0.7976], ["O", 0.3355, 0.527, 0.3383], ["Sc", 0.4913, 0.7703, 0.5014], ["Sc", 0.7735, 0.2456, 0.5446], ["Sc", 0.9466, 0.6785, 0.4001], ["Sc", 0.6032, 0.4883, 0.6798], ["O", 0.698, 0.331, 0.6854], ["O", 0.1822, 0.0918, 0.3336], ["Sc", 0.2489, 0.227, 0.8542], ["Sc", 0.0025, 0.4296, 0.4908], ["O", 0.2376, 0.86, 0.0085], ["Sc", 0.571, 0.9041, 0.7376], ["O", 0.8696, 0.4612, 0.0985], ["Sc", 0.2354, 0.186, 0.4963], ["O", 0.9511, 0.0128, 0.8549], ["O", 0.8655, 0.3162, 0.3984], ["O", 0.2814, 0.6647, 0.1583], ["Sc", 0.4418, 0.018, 0.9497], ["Sc", 0.6561, 0.5584, 0.4062], ["O", 0.5983, 0.4498, 0.2694], ["Sc", 0.0105, 0.3541, 0.0363], ["O", 0.2956, 0.0885, 0.0765], ["O", 0.2725, 0.0433, 0.8371], ["Sc", 0.6326, 0.0853, 0.1737], ["O", 0.1375, 0.0242, 0.5653], ["O", 0.9762, 0.7587, 0.2367], ["O", 0.0847, 0.1941, 0.9535], ["O", 0.3954, 0.4544, 0.0741], ["Sc", 0.9957, 0.1792, 0.314], ["O", 0.3473, 0.3126, 0.4154], ["O", 0.4706, 0.9191, 0.1288], ["O", 0.5882, 0.4725, 0.8617], ["Sc", 0.3921, 0.7652, 0.0229], ["Sc", 0.1035, 0.9432, 0.4041], ["Ca", 0.6555, 0.6592, 0.927], ["O", 0.6373, 0.6448, 0.5768], ["O", 0.9378, 0.0061, 0.346], ["O", 0.6747, 0.2422, 0.2328], ["Sc", 0.9032, 0.1187, 0.9941], ["O", 0.2253, 0.41, 0.8838], ["O", 0.5497, 0.137, 0.0301], ["Sc", 0.9812, 0.6198, 0.8744]]}, "structure_after_r2scan": {"lattice_angstrom": [[11.036, 0.067, 0.234], [0.067, 11.273, -0.122], [0.234, -0.122, 11.104]], "sites_fractional": [["Sc", 0.78, 0.9659, 0.4708], ["O", 0.4134, 0.5156, 0.7005], ["O", 0.9361, 0.2354, 0.1518], ["Sc", 0.2068, 0.4131, 0.3193], ["Sc", 0.3226, 0.6921, 0.742], ["Sc", 0.1223, 0.4207, 0.7277], ["O", 0.179, 0.4526, 0.5548], ["Sc", 0.4737, 0.5532, 0.2041], ["Sc", 0.8585, 0.9093, 0.1983], ["O", 0.8213, 0.2421, 0.8917], ["Sc", 0.7947, 0.3679, 0.2294], ["O", 0.9452, 0.5969, 0.5652], ["Sc", 0.8798, 0.6354, 0.1452], ["Sc", 0.5823, 0.8132, 0.23], ["Sc", 0.8306, 0.3912, 0.7889], ["Sc", 0.5129, 0.036, 0.4437], ["Sc", 0.0826, 0.7201, 0.6386], ["Sc", 0.1275, 0.7924, 0.1322], ["Sc", 0.4126, 0.4528, 0.8817], ["O", 0.1037, 0.7731, 0.4661], ["O", 0.6257, 0.1779, 0.4664], ["O", 0.16, 0.3926, 0.1467], ["O", 0.3333, 0.6673, 0.5263], ["Sc", 0.2812, 0.9688, 0.6678], ["O", 0.4197, 0.8346, 0.6605], ["O", 0.7525, 0.764, 0.1867], ["Ca", 0.3942, 0.2538, 0.1001], ["O", 0.8315, 0.5577, 0.3275], ["O", 0.7804, 0.9989, 0.0562], ["O", 0.0695, 0.6321, 0.0431], ["O", 0.0977, 0.2955, 0.4041], ["O", 0.7245, 0.8195, 0.7853], ["O", 0.4641, 0.1257, 0.2818], ["O", 0.1862, 0.2468, 0.6876], ["Sc", 0.54, 0.2927, 0.3633], ["O", 0.4431, 0.8846, 0.3691], ["O", 0.4863, 0.8309, 0.8875], ["O", 0.5474, 0.6747, 0.343], ["O", 0.8499, 0.8076, 0.4996], ["Sc", 0.3297, 0.9995, 0.2337], ["O", 0.7703, 0.561, 0.7542], ["Sc", 0.8016, 0.704, 0.6514], ["O", 0.9824, 0.4489, 0.8662], ["Sc", 0.2304, 0.5353, 0.0499], ["Sc", 0.1465, 0.0094, 0.9745], ["O", 0.9485, 0.3441, 0.6453], ["O", 0.2115, 0.8622, 0.28], ["Sc", 0.3621, 0.4815, 0.523], ["O", 0.3682, 0.0794, 0.5451], ["Ca", 0.6089, 0.2228, 0.8527], ["O", 0.4108, 0.2742, 0.8875], ["O", 0.6133, 0.9186, 0.5446], ["Ca", 0.9977, 0.1286, 0.7023], ["O", 0.8535, 0.7089, 0.9757], ["O", 0.5585, 0.4331, 0.4994], ["Sc", 0.8592, 0.8683, 0.889], ["O", 0.0966, 0.5565, 0.3553], ["O", 0.8397, 0.092, 0.5836], ["O", 0.3378, 0.6257, 0.9156], ["O", 0.9504, 0.7591, 0.7612], ["O", 0.6873, 0.9638, 0.301], ["O", 0.0191, 0.9426, 0.0923], ["Sc", 0.2411, 0.6863, 0.3624], ["O", 0.1977, 0.822, 0.7198], ["O", 0.1449, 0.6016, 0.7549], ["O", 0.5401, 0.6798, 0.0982], ["O", 0.533, 0.0512, 0.7976], ["O", 0.3442, 0.5282, 0.3393], ["Sc", 0.4925, 0.7699, 0.5009], ["Sc", 0.7697, 0.2444, 0.5426], ["Sc", 0.9519, 0.6813, 0.4022], ["Sc", 0.6044, 0.4919, 0.6783], ["O", 0.693, 0.3309, 0.6842], ["O", 0.1798, 0.0926, 0.3355], ["Sc", 0.2455, 0.2264, 0.852], ["Sc", 0.9965, 0.4315, 0.4903], ["O", 0.242, 0.8617, 0.0074], ["Sc", 0.5719, 0.8995, 0.7332], ["O", 0.8751, 0.4602, 0.0965], ["Sc", 0.2333, 0.1891, 0.4982], ["O", 0.9678, 0.007, 0.864], ["O", 0.865, 0.3136, 0.3952], ["O", 0.2831, 0.6691, 0.1648], ["Sc", 0.4337, 0.0101, 0.9501], ["Sc", 0.6606, 0.5584, 0.4053], ["O", 0.6099, 0.447, 0.266], ["Sc", 0.0262, 0.3579, 0.0299], ["O", 0.2881, 0.0861, 0.0753], ["O", 0.2727, 0.0446, 0.8336], ["Sc", 0.6256, 0.081, 0.1655], ["O", 0.1322, 0.029, 0.5684], ["O", 0.9753, 0.7626, 0.241], ["O", 0.0815, 0.1937, 0.9514], ["O", 0.3991, 0.4523, 0.0768], ["Sc", 0.9999, 0.1818, 0.3082], ["O", 0.3508, 0.3139, 0.4147], ["O", 0.4711, 0.918, 0.1235], ["O", 0.5877, 0.4691, 0.8644], ["Sc", 0.3944, 0.7615, 0.0267], ["Sc", 0.0966, 0.947, 0.4086], ["Ca", 0.6579, 0.6591, 0.9221], ["O", 0.6359, 0.6507, 0.5741], ["O", 0.9336, 0.0136, 0.3456], ["O", 0.6765, 0.2358, 0.2229], ["Sc", 0.8985, 0.1258, 0.9943], ["O", 0.2097, 0.4069, 0.8972], ["O", 0.5415, 0.1333, 0.0251], ["Sc", 0.9948, 0.6247, 0.8802]]}, "run_times": ["r²SCAN and HSE06 on the channel's crystal in our DFT code (8 atoms): 8 s on 16 vCPUs (Intel Xeon).", "melt and quench of the insulator on the channel with PET-MAD, 10 runs (278 atoms): 861 to 1,828 s each on 16 vCPUs (AMD EPYC, Intel Xeon).", "r²SCAN relaxation of the stack in our DFT code, 10 runs (374 atoms): 223 to 582 s each on 16 vCPUs (Intel Xeon).", "melt, quench and vibrations of the glass with PET-MAD, on its energy's gradient, 6 runs (108 atoms): 3,145 to 6,518 s each on 4 vCPUs (AMD EPYC).", "r²SCAN relaxation of the glass in our DFT code, 6 runs (108 atoms): 77 to 202 s each on 16 vCPUs (AMD EPYC, Intel Xeon).", "levels of the glass in our DFT code, once with HSE06 and twice with dielectric-dependent PBE0, 6 runs (108 atoms): 229 to 616 s each on 16 vCPUs (AMD EPYC)."]}